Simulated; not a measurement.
{"formula": "Ga2O3", "space_group": "P6_3/mmc", "property": "orbital make-up of the electronic states", "method": {"name": "r²SCAN, with Löwdin's projections of the states", "program": "our DFT code", "known_error": "In our tests on 61 crystals, our DFT code and VASP agreed within 0.05 eV on a centre and 1 point on a share nine times in ten, but another choice of orbitals often changes a share by 10 to 60% of itself, and typically moves a centre by 0.1 eV, or by 0.3 for an early metal's d and 0.7 for a metal's p."}, "notes": ["Our DFT code projects the states on free atoms' orbitals, made orthogonal by Löwdin's method, and our own script averages over energy, so counts and shares are approximate.", "A shell's centre is the mean energy of the middle 80% of its filled states, over all its element's atoms, and its marks are the means around their 10% and 90% points. Its count includes its share of the bonds, so a formally empty shell has one too.", "What a shell has below the lowest energy that is counted, as in the 2s bands of N, O and F, is left out, so its count can be short.", "Energies are from the valence-band top, and states are counted down to −12 eV, or −17 for Ga 4s. A shell may have gaps between its marks, so its centre is a mean and needn't be a level. Weight in a distant band can pull a mark far out, and the centre too.", "The shares of the highest filled and the lowest empty state are means over any states that are degenerate with them. Those within 0.3 eV can differ, since a flatter band nearby can outweigh that state.", "The rest of the states lies in shells that aren't named, such as most elements' outer s, or in no orbital, as between the atoms.", "The remaining notes are on the crystal's structure and ground state.", "The gap in r²SCAN is typically 20 to 30% too narrow, by our tests."], "caution": "The crystal's structure or ground state is in some doubt; see the notes after the results.", "values": {"filled_shells": {"Ga 4s": {"electrons_per_atom": 0.5, "centre_eV": -5.56, "lower_mark_eV": -7.3, "upper_mark_eV": -3.5}, "Ga 4p": {"electrons_per_atom": 0.7, "centre_eV": -3.42, "lower_mark_eV": -5.5, "upper_mark_eV": -1.4}, "O 2p": {"electrons_per_atom": 4.9, "centre_eV": -2.41, "lower_mark_eV": -5.5, "upper_mark_eV": -0.3}}, "shares_within_0.3_eV_of_the_valence_band_top_percent": {"O 2p": 97, "Ga 4p": 1, "the rest": 3}, "shares_within_0.3_eV_of_the_conduction_band_bottom_percent": {"Ga 4s": 59, "O 2p": 4, "Ga 4p": 3, "the rest": 33}, "shares_of_the_highest_filled_state_percent": {"O 2p": 99, "Ga 4p": 1, "the rest": 1}, "shares_of_the_lowest_empty_state_percent": {"Ga 4s": 66, "the rest": 34}}, "structure": {"cell": {"a": 3.144, "c": 11.899}, "sites": [["Ga", "2a", 0, 0, 0], ["Ga", "2c", "1/3", "2/3", 0.25], ["O", "2b", 0, 0, 0.25], ["O", "4f", "1/3", "2/3", 0.0808]], "relaxed_in": "r²SCAN", "starting_structure": "a calculated one from the Alexandria database"}, "ground_state": {"method": "r²SCAN", "program": "our DFT code", "energy_above_hull_meV_per_atom": 82, "magnetic_order": "none"}, "notes_on_the_results": {"notes": ["The remaining notes are on the crystal's structure and ground state.", "The crystal lies 82 meV per atom above another structure of this formula, a measured one (COD 2004987) in space group C2/m."]}, "run_times": {"this_property": ["Our DFT code, r²SCAN single point with density of states (10 atoms, 243 k-points, 2,000-point k-mesh for the density of states): 6 s on 16 vCPUs (AMD EPYC)."]}}